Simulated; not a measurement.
{"formula": "Y3NiAu", "space_group": "C2/m", "property": "orbital make-up of the electronic states", "method": {"name": "r²SCAN, with Löwdin's projections of the states", "program": "our DFT code", "known_error": "In our tests on 61 crystals, our DFT code and VASP agreed within 0.05 eV on a centre and 1 point on a share nine times in ten, but another choice of orbitals often changes a share by 10 to 60% of itself, and typically moves a centre by 0.1 eV, or by 0.3 for an early metal's d and 0.7 for a metal's p."}, "notes": ["Our DFT code projects the states on free atoms' orbitals, made orthogonal by Löwdin's method, and our own script averages over energy, so counts and shares are approximate.", "A shell's centre is the mean energy of the middle 80% of its filled states, over all its element's atoms, and its marks are the means around their 10% and 90% points. Its count includes its share of the bonds, so a formally empty shell has one too.", "Energies are from the Fermi level, and states are counted down to −12 eV, or −17 for Y 4d. A shell may have gaps between its marks, so its centre is a mean and needn't be a level. Weight in a distant band can pull a mark far out, and the centre too.", "Densities of states are of both spins, and are converged to about 5%, except beside narrow peaks and in dips. Those at the Fermi level are averaged over about 0.1 eV, so beside a steep edge they take in its tail.", "The rest of the states lies in shells that aren't named, such as most elements' outer s, or in no orbital, as between the atoms. Most metals' empty p shells aren't projected on, so their neighbours' counts and shares take in part of that weight.", "The d shell of Y is wide enough to take in part of the neighbours' states, so its weight in the filled states and at the Fermi level can be too high.", "These states are calculated without spin–orbit coupling, which would split Au 5d."], "caution": "The crystal's structure or ground state is in some doubt; see the notes after the results.", "structure": {"cell": {"a": 10.052, "b": 6.466, "c": 8.316, "beta": 116.01}, "sites": [["Y", "4i", 0.0243, 0, 0.2265], ["Y", "4i", 0.2892, 0, 0.6709], ["Y", "4i", 0.3225, 0, 0.1382], ["Ni", "4g", 0, 0.3111, 0], ["Au", "4h", 0, 0.2786, 0.5]], "relaxed_in": "r²SCAN", "starting_structure": "a calculated one from the Alexandria database"}, "values": {"filled_shells": {"Y 4d": {"electrons_per_atom": 2.1, "centre_eV": -1.71, "lower_mark_eV": -4.5, "upper_mark_eV": -0.2}, "Ni 3d": {"electrons_per_atom": 8.9, "centre_eV": -2.09, "lower_mark_eV": -2.7, "upper_mark_eV": -1.3}, "Au 5d": {"electrons_per_atom": 9.6, "centre_eV": -5.04, "lower_mark_eV": -5.6, "upper_mark_eV": -4.3}}, "states_at_the_fermi_level_per_eV_per_atom": 0.95, "mean_states_per_eV_per_atom_in_ranges_from_the_fermi_level": {"−1.5 to 0 eV": 0.7, "−0.3 to 0 eV": 0.93, "0 to 0.3 eV": 1.0, "0 to 1.5 eV": 1.02}, "shares_at_the_fermi_level_percent": {"Y 4d": 71, "Ni 3d": 8, "Au 5d": 2, "the rest": 18}, "states_at_the_fermi_level_per_eV_per_atom_of_its_element": {"Y 4d": 1.13, "Ni 3d": 0.4, "Au 5d": 0.078}}, "ground_state": {"method": "r²SCAN", "program": "our DFT code", "energy_above_hull_meV_per_atom": 114, "magnetic_order": "ferromagnetic", "kind_of_order_is_decided_in_this_method": false}, "notes_on_the_results": {"notes": ["Within 1.5 eV of the Fermi level the density of states, per eV and atom and averaged over about 0.1 eV, is highest (1.36) at +0.85 eV. It stays above half of that from −0.72 to +1.18 eV. Within 1.5 eV of the Fermi level it is lowest (0.50) at −1.30 eV.", "The remaining notes are on the crystal's structure and ground state.", "The magnetic order is undecided, since a rougher run with opposed spins, which are slight within the atomic spheres, ended near or below parallel spins and wasn't followed up. DFT often gives a metal weak moments that the real one lacks, so this one's may not be real."]}, "run_times": {"this_property": ["Our DFT code, r²SCAN single point with density of states (10 atoms, 7×7×7 k-mesh, 13×13×13 k-mesh for the density of states, spin-polarised): 2.9 min on 16 vCPUs (AMD EPYC)."]}}